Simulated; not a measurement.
{"formula": "V6O11F", "space_group": "Pm", "property": "electric field gradients and quadrupole couplings", "method": {"name": "r²SCAN+U (U = 1 eV on V)", "program": "dft", "known_error": "In our tests on 74 crystals, none a known magnet or with a U, 83 quadrupole couplings lay typically 10% from the measured ones, but small ones can be far off, and in four salts with nearly degenerate d orbitals Fe's Mössbauer splittings were mostly 1.6 to 3 times too large."}, "notes": ["The gradients are for atoms at rest. Vzz is the tensor's principal value of largest size. A coupling is the size of eQVzz/h, for the isotope's tabulated quadrupole moment Q (Stone, IAEA, INDC(NDS)-0833, 2021). A site's number counts its element's sites in the structure's order.", "The gradients are those of the magnetic state, whose order, uneven filling of the orbitals or slight distortion can give a site a gradient or an asymmetry that the structure's symmetry forbids. Where it makes a site's atoms differ, the largest is given. An NQR line leaves out the hyperfine field of that order, which would split it.", "The remaining notes are on the crystal's structure and ground state.", "In our tests on oxides, the gap in r²SCAN with a U missed measured ones by 0.5 eV on average, and was about as often too wide as too narrow.", "r²SCAN+U can choose the wrong magnetic order, or give one to a crystal that really has none.", "With a U, an order of the d orbitals can distort a crystal far more than it really does."], "caution": "The crystal's structure or ground state is in some doubt; see the notes after the results.", "structure": {"cell": {"a": 6.453, "b": 2.982, "c": 9.91, "beta": 108.92}, "sites": [["V", "1a", 0, 0, 0], ["V", "1a", 0.2791, 0, 0.6649], ["V", "1a", 0.6109, 0, 0.3324], ["V", "1b", 0.1408, 0.5, 0.3318], ["V", "1b", 0.5047, 0.5, 0.9973], ["V", "1b", 0.7777, 0.5, 0.6677], ["O", "1a", 0.068, 0, 0.1968], ["O", "1a", 0.198, 0, 0.4684], ["O", "1a", 0.4135, 0, 0.8671], ["O", "1a", 0.5502, 0, 0.138], ["O", "1a", 0.7374, 0, 0.5283], ["O", "1a", 0.8689, 0, 0.799], ["O", "1b", 0.1009, 0.5, 0.6697], ["O", "1b", 0.1818, 0.5, 0.9995], ["O", "1b", 0.4368, 0.5, 0.3331], ["O", "1b", 0.5034, 0.5, 0.6631], ["O", "1b", 0.7772, 0.5, 0.9994], ["F", "1b", 0.8287, 0.5, 0.3339]], "relaxed_in": "r²SCAN+U (U = 1 eV on V)", "starting_structure": "a calculated one from the Alexandria database"}, "values": {"sites": {"V1": {"Vzz_1e21_V_per_m2": 3.46, "asymmetry": 0.29, "Vzz_axis": "towards a neighbouring O", "isotope": "51V", "quadrupole_coupling_size_MHz": 4.35, "highest_NQR_line_MHz": 0.923}, "V2": {"Vzz_1e21_V_per_m2": 3.1, "asymmetry": 0.29, "Vzz_axis": "towards a neighbouring O", "isotope": "51V", "quadrupole_coupling_size_MHz": 3.89, "highest_NQR_line_MHz": 0.827}, "V3": {"Vzz_1e21_V_per_m2": 1.45, "asymmetry": 0.67, "Vzz_axis": "at 90° to its shortest bond (to O)", "isotope": "51V", "quadrupole_coupling_size_MHz": 1.82, "highest_NQR_line_MHz": 0.371}, "V4": {"Vzz_1e21_V_per_m2": 6.82, "asymmetry": 0.11, "Vzz_axis": "at 52° to its shortest bond (to O)", "isotope": "51V", "quadrupole_coupling_size_MHz": 8.57, "highest_NQR_line_MHz": 1.83}, "V5": {"Vzz_1e21_V_per_m2": 5.56, "asymmetry": 0.27, "Vzz_axis": "along a (towards a neighbouring O)", "isotope": "51V", "quadrupole_coupling_size_MHz": 7.0, "highest_NQR_line_MHz": 1.49}, "V6": {"Vzz_1e21_V_per_m2": 5.12, "asymmetry": 0.3, "Vzz_axis": "along a (towards a neighbouring O)", "isotope": "51V", "quadrupole_coupling_size_MHz": 6.44, "highest_NQR_line_MHz": 1.37}, "O1": {"Vzz_1e21_V_per_m2": -2.46, "asymmetry": 0.73, "isotope": "17O", "quadrupole_coupling_size_MHz": 1.52, "highest_NQR_line_MHz": 0.421}, "O2": {"Vzz_1e21_V_per_m2": -2.28, "asymmetry": 0.57, "isotope": "17O", "quadrupole_coupling_size_MHz": 1.41, "highest_NQR_line_MHz": 0.4}, "O3": {"Vzz_1e21_V_per_m2": -3.37, "asymmetry": 0.23, "isotope": "17O", "quadrupole_coupling_size_MHz": 2.08, "highest_NQR_line_MHz": 0.619}, "O4": {"Vzz_1e21_V_per_m2": -3.11, "asymmetry": 0.33, "isotope": "17O", "quadrupole_coupling_size_MHz": 1.92, "highest_NQR_line_MHz": 0.565}, "O5": {"Vzz_1e21_V_per_m2": -3.21, "asymmetry": 0.3, "isotope": "17O", "quadrupole_coupling_size_MHz": 1.99, "highest_NQR_line_MHz": 0.586}, "O6": {"Vzz_1e21_V_per_m2": -3.63, "asymmetry": 0.22, "isotope": "17O", "quadrupole_coupling_size_MHz": 2.25, "highest_NQR_line_MHz": 0.667}, "O7": {"Vzz_1e21_V_per_m2": -2.16, "asymmetry": 0.08, "isotope": "17O", "quadrupole_coupling_size_MHz": 1.34, "highest_NQR_line_MHz": 0.4}, "O8": {"Vzz_1e21_V_per_m2": -2.02, "asymmetry": 0.04, "isotope": "17O", "quadrupole_coupling_size_MHz": 1.25, "highest_NQR_line_MHz": 0.374}, "O9": {"Vzz_1e21_V_per_m2": -2.69, "asymmetry": 0.14, "isotope": "17O", "quadrupole_coupling_size_MHz": 1.67, "highest_NQR_line_MHz": 0.498}, "O10": {"Vzz_1e21_V_per_m2": -2.37, "asymmetry": 0.56, "isotope": "17O", "quadrupole_coupling_size_MHz": 1.47, "highest_NQR_line_MHz": 0.418}, "O11": {"Vzz_1e21_V_per_m2": -2.45, "asymmetry": 0.57, "isotope": "17O", "quadrupole_coupling_size_MHz": 1.52, "highest_NQR_line_MHz": 0.43}, "F": {"Vzz_1e21_V_per_m2": -8.34, "asymmetry": 0.67}}}, "ground_state": {"method": "r²SCAN+U", "program": "dft", "energy_above_hull_meV_per_atom": 14, "magnetic_order": "ferromagnetic"}, "notes_on_the_results": {"notes": ["By Löwdin's projections, V4's d orbitals hold 3.20 electrons, and dxy + dx²−y² − (dxz + dyz)/2 − dz² is +0.41, with z along the axis of Vzz; V5's d orbitals hold 3.14 electrons, and dxy + dx²−y² − (dxz + dyz)/2 − dz² is +0.50, with z along the axis of Vzz; V6's d orbitals hold 3.14 electrons, and dxy + dx²−y² − (dxz + dyz)/2 − dz² is +0.49, with z along the axis of Vzz. These counts move charge from anions to cations, so they compare only between sites with like neighbours, and to about 0.03 electron. A positive imbalance makes Vzz more positive, but uneven p orbitals, which aren't counted, often outweigh it.", "The remaining notes are on the crystal's structure and ground state.", "The crystal's relaxation began in space group Amm2 with 18 atoms in the primitive cell, and didn't keep that symmetry.", "The electrons with a U may settle in several states, and this is the lowest that a search found in this cell."]}, "run_times": {"this_property": ["r²SCAN+U single point with electric field gradients (18 atoms, 216 k-points, spin-polarised): 39 s on 16 vCPUs (AMD EPYC).", "r²SCAN+U single point (18 atoms, 216 k-points, spin-polarised): 39 s on 16 vCPUs (AMD EPYC).", "Together these used 21 vCPU-minutes."]}}